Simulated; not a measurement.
{"formula": "Na2BaSi4", "space_group": "Ima2", "property": "elastic stiffness", "method": {"name": "r²SCAN, from the stresses under strains of about 1% with the atoms relaxed, at 0 K", "program": "dft", "known_error": "In our tests of r²SCAN on semiconductors and insulators without moments, the bulk modulus was typically 6% from the measured one (167 crystals), and the shear modulus 4%, mostly too high (57)."}, "notes": ["The constants are the independent ones, in Voigt's notation, with x along a and y in the plane of a and b.", "The first three moduli are a polycrystal's, as Hill's means of Reuss's and Voigt's bounds, and they give the sound speeds and the Debye temperature. The hydrostatic bulk modulus is a single crystal's, in the limit of zero pressure. The minimum conductivity is Cahill's estimate of what vibrations alone would carry in the same solid fully disordered, at high temperature, and isn't the crystal's.", "An elastically stable crystal can still have unstable vibrations.", "The remaining notes are on the crystal's structure and ground state.", "The gap in r²SCAN is typically 20 to 30% too narrow, by our tests."], "values": {"bulk_modulus_GPa": 28.6, "shear_modulus_GPa": 16.4, "young_modulus_GPa": 41.2, "poisson_ratio": 0.26, "elastically_stable": true, "elastic_constants_GPa": {"C11": 48.9, "C12": 20.0, "C13": 20.7, "C22": 43.0, "C23": 17.4, "C33": 49.7, "C44": 19.1, "C55": 15.5, "C66": 20.7}, "density_g_per_cm3": 2.67, "hydrostatic_bulk_modulus_GPa": 28.5, "bulk_modulus_bounds_GPa": [28.5, 28.6], "shear_modulus_bounds_GPa": [16.1, 16.6], "universal_anisotropy_index": 0.16, "bulk_over_shear_modulus": 1.74, "young_moduli_along_x_y_z_GPa": [35.9, 32.9, 38.6], "linear_compressibilities_along_x_y_z_per_TPa": [10.0, 14.2, 11.0], "longitudinal_sound_speed_km_per_s": 4.35, "transverse_sound_speed_km_per_s": 2.48, "mean_sound_speed_km_per_s": 2.75, "debye_temperature_K": 276, "minimum_lattice_thermal_conductivity_W_per_m_K": 0.59}, "structure": {"cell": {"a": 9.521, "b": 18.062, "c": 8.566}, "sites": [["Na", "4a", 0, 0, 0], ["Na", "4b", 0.25, 0.1243, 0.1659], ["Na", "8c", 0.0331, 0.226, 0.5021], ["Ba", "4a", 0, 0, 0.4995], ["Ba", "4b", 0.25, 0.6669, 0.3312], ["Si", "4b", 0.25, 0.0273, 0.7777], ["Si", "4b", 0.25, 0.1187, 0.5752], ["Si", "4b", 0.25, 0.5468, 0.7246], ["Si", "4b", 0.25, 0.635, 0.9376], ["Si", "8c", 0.1214, 0.6596, 0.7043], ["Si", "8c", 0.1222, 0.1405, 0.8106]], "relaxed_in": "r²SCAN", "starting_structure": "a measured one from the Crystallography Open Database"}, "ground_state": {"method": "r²SCAN", "program": "dft", "energy_above_hull_meV_per_atom": 0, "magnetic_order": "none"}, "run_times": {"this_property": ["r²SCAN relaxation in a fixed cell for the elastic constants, 7 runs (28 atoms, 32 k-points): from 23 s (3 steps) to 44 s (6 steps) on 16 vCPUs (AMD EPYC), summing to 4.5 min."]}}